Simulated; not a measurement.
{"material": "amorphous Bi₆₈Nb₂₀Ti₁₂ oxide", "family": "optical oxide films and glasses", "design": {"base": "Bi", "second": "Nb", "second_percent": 20, "third": "Ti", "third_percent": 12, "fourth": null, "fourth_percent": 0}, "nominal_atomic_percent": {"Bi": 24.64, "Nb": 7.25, "O": 63.77, "Ti": 4.35}, "method": "One cell of this glass, which learned potentials quenched from the melt and DFT then relaxed. One cell's values scatter about the glass's. Springs kept the hot anions from pairing. So fast a quench leaves more disorder than a real glass has, and the composition may really crystallise or unmix. VASP then calculated the cells in r²SCAN+rVV10 at one k-point, without spin. A cell counts as relaxed if no force is over 0.15 eV/Å. A learned potential proposes how the ions follow a strain or a field, and directions in which it slides are pinned. That can leave one cell's modulus a fifth too high. The moduli are Voigt's averages, an upper bound. Neighbours are counted within 1.32 times the cation's usual distance to its three nearest anions, and their means are over the cations. The mean bond length averages each kind of bond's median. The formation energy is from the elements' crystals and molecules, whose runs had their own cutoff and k-meshes, with no correction. The electrons' responses are plain r²SCAN's. The spectrum is of independent electrons on a finer mesh, with the empty bands raised by HSE06's shift. Tauc's line is fitted where α is 30,000 to 200,000 per cm, and no gap is given where it ends well below the cells' lowest transitions. The index is at 633 nm, from ε∞ in a finite field, with that spectrum's dispersion.", "check_against_measurements": {"summary": "Against measurements on dense films and bulk glasses of oxides and oxynitrides, this method's mean error, and its root-mean-square error in a change, were: density 1% low and 5% (45 cases); Young's modulus 18% low and 21% (29 cases); index 1% high and 3% (34 cases); dielectric constant κ 3% low and 37% (76 cases); Tauc gap 13% low and 23% (31 cases, and 1 with no value). Over amorphous materials of all sorts, they were 1% high and 2% for 50 bond lengths, and 1% high and 13% for 53 coordination numbers. No formation energy or thermal conductivity was compared.", "properties": {"density": {"bar": "met", "least_change_taken_as_resolved": "12%"}, "Young's modulus": {"bar": "missed, with an error in a change of 21% (23% among films), against a bar of 11% and 64% for predicting no change", "least_change_taken_as_resolved": "26%"}, "refractive index": {"bar": "missed, with an error in a change of 4.1% among films, against a bar of 3.5% and 19% for predicting no change", "least_change_taken_as_resolved": "7%"}, "dielectric constant κ": {"bar": "missed, with an error in a change of 37% (45% among films), against a bar of 15% and 90% for predicting no change", "least_change_taken_as_resolved": "57%"}, "Tauc gap": {"bar": "missed, with an error in a change of 23%, against a bar of 9% and 39% for predicting no change", "least_change_taken_as_resolved": "26%"}, "mean bond length": {"bar": "missed, with an error in a change of 2.7% among films, against a bar of 2% and 22% for predicting no change", "least_change_taken_as_resolved": "4%"}, "mean coordination number": {"bar": "missed, with an error in a change of 13% (15% among films), against a bar of 10% and 69% for predicting no change", "least_change_taken_as_resolved": "17%"}}}, "atoms_in_the_cell": {"Bi": 24, "Nb": 8, "O": 64, "Ti": 4}, "density_g_per_cm3": 7.395, "youngs_modulus_gpa": 56.478, "mean_coordination": 5.417, "mean_bond_length_angstrom": 2.198, "formation_energy_ev_per_atom": -1.991, "bulk_modulus_gpa": 51.46, "shear_modulus_gpa": 21.441, "hse06_gap_between_levels_at_gamma_ev": 3.446, "failures": ["It gave no response to a field. The electrons didn't reach self-consistency."], "structure_from_the_learned_potential": {"cubic_cell_side_angstrom": 11.743, "positions_angstrom": {"Bi": [[1.553, 0.776, 9.854], [0.572, 0.931, 3.017], [7.598, 8.176, 0.818], [9.12, 6.259, 3.925], [5.868, 4.957, 2.174], [6.398, 8.295, 4.521], [9.504, 2.803, 4.571], [9.356, 6.952, 7.412], [10.555, 4.041, 1.439], [2.85, 4.059, 9.481], [8.778, 1.09, 8.858], [11.438, 3.822, 7.462], [3.908, 2.523, 5.057], [8.705, 4.146, 10.11], [6.276, 1.922, 0.214], [1.358, 4.947, 3.51], [7.05, 9.618, 9.26], [10.649, 9.647, 9.413], [5.913, 5.985, 10.404], [7.135, 4.094, 6.824], [0.171, 6.568, 11.149], [3.623, 10.634, 6.965], [1.044, 7.046, 7.814], [10.052, 0.439, 0.256]], "Nb": [[2.822, 9.795, 3.615], [5.284, 1.525, 8.545], [0.485, 0.366, 6.428], [10.83, 9.201, 1.773], [7.049, 0.056, 5.536], [4.2, 5.601, 5.981], [4.85, 10.039, 0.833], [0.12, 8.492, 4.7]], "O": [[11.082, 9.303, 11.635], [8.851, 11.514, 4.158], [10.216, 11.491, 6.887], [7.191, 7.611, 10.226], [1.799, 8.513, 9.09], [8.25, 4.313, 3.705], [4.57, 9.204, 8.412], [6.895, 4.004, 0.446], [2.19, 2.928, 2.872], [10.331, 7.416, 1.665], [1.196, 5.565, 9.407], [10.588, 4.941, 11.129], [0.666, 5.009, 1.479], [8.08, 5.503, 8.304], [3.773, 9.063, 2.182], [6.39, 9.752, 11.45], [6.312, 11.742, 3.871], [7.246, 2.854, 8.57], [7.352, 7.064, 2.989], [11.207, 0.442, 10.172], [5.101, 4.289, 4.748], [0.83, 8.913, 2.849], [4.803, 2.577, 9.974], [2.915, 6.524, 7.025], [4.249, 10.025, 4.743], [11.51, 2.094, 6.257], [10.856, 8.933, 6.292], [8.68, 1.994, 10.831], [7.95, 7.004, 5.643], [2.738, 4.14, 5.774], [10.096, 3.093, 8.833], [4.764, 6.982, 4.817], [8.849, 10.654, 10.086], [7.936, 10.17, 6.064], [9.054, 10.071, 1.702], [10.186, 9.096, 3.87], [3.646, 5.135, 1.746], [5.953, 6.673, 0.703], [7.783, 1.707, 5.945], [11.684, 11.105, 4.876], [7.746, 0.852, 1.644], [10.841, 7.359, 9.464], [11.282, 2.072, 1.182], [3.616, 9.591, 11.178], [2.218, 0.695, 5.85], [5.385, 5.413, 7.362], [5.544, 11.689, 6.7], [4.701, 0.034, 0.938], [6.467, 9.634, 2.229], [11.537, 11.197, 1.77], [8.848, 8.74, 8.289], [2.456, 3.322, 11.39], [1.419, 2.599, 8.749], [6.639, 0.392, 9.247], [0.086, 6.68, 4.79], [9.628, 4.136, 6.177], [4.814, 2.764, 1.622], [3.725, 0.454, 8.58], [1.883, 9.033, 5.227], [3.999, 6.836, 10.132], [1.053, 11.381, 8.078], [11.25, 3.915, 3.696], [4.976, 2.616, 6.999], [2.379, 11.485, 3.078]], "Ti": [[3.155, 3.478, 1.357], [3.518, 8.515, 9.703], [7.748, 11.154, 2.637], [9.78, 10.415, 5.525]]}}, "structure_relaxed_by_dft": {"cubic_cell_side_angstrom": 11.613, "positions_angstrom": {"Bi": [[1.527, 0.924, 9.715], [0.62, 1.05, 2.992], [7.587, 7.969, 0.887], [9.014, 5.96, 4.07], [5.793, 4.922, 2.281], [6.26, 8.167, 4.473], [9.335, 2.656, 4.5], [9.198, 6.859, 7.433], [10.433, 3.902, 1.413], [2.861, 4.215, 9.213], [8.769, 1.127, 8.697], [11.427, 3.837, 7.261], [3.86, 2.363, 4.955], [8.645, 4.159, 10.001], [6.252, 1.961, 0.188], [1.401, 4.879, 3.481], [6.971, 9.545, 9.265], [10.589, 9.621, 9.249], [5.857, 5.846, 10.378], [6.976, 4.084, 6.73], [0.187, 6.549, 11.222], [3.539, 10.487, 6.98], [0.923, 7.062, 7.772], [9.933, 0.386, 0.172]], "Nb": [[2.8, 9.691, 3.64], [5.252, 1.535, 8.499], [0.423, 0.348, 6.349], [10.808, 9.218, 1.724], [6.923, 0.045, 5.481], [4.058, 5.506, 5.844], [4.878, 9.886, 0.908], [0.144, 8.345, 4.65]], "O": [[11.027, 9.468, 11.44], [8.771, 11.374, 4.123], [10.053, 11.264, 6.878], [7.191, 7.475, 10.216], [1.819, 8.529, 9.005], [8.028, 4.122, 3.548], [4.559, 9.003, 8.288], [6.841, 4.085, 0.4], [2.163, 2.795, 2.765], [10.484, 7.374, 1.331], [1.098, 5.458, 9.187], [10.489, 4.908, 11.03], [0.649, 4.948, 1.435], [7.828, 5.475, 8.273], [3.78, 8.936, 2.244], [6.498, 9.662, 11.486], [6.229, 0.117, 3.8], [7.099, 2.825, 8.491], [7.233, 6.832, 3.033], [11.0, 0.57, 9.865], [5.039, 4.207, 4.652], [0.931, 8.782, 2.863], [4.805, 2.547, 9.978], [2.727, 6.283, 6.927], [4.238, 9.903, 4.803], [11.182, 2.03, 6.164], [10.63, 8.713, 6.209], [8.655, 2.011, 10.718], [7.805, 6.814, 5.668], [2.616, 3.988, 5.569], [9.952, 3.196, 8.57], [4.515, 6.892, 4.656], [8.791, 10.636, 9.987], [7.755, 9.977, 5.917], [8.992, 9.962, 1.655], [10.104, 8.924, 3.749], [3.472, 5.097, 1.859], [5.774, 6.686, 0.757], [7.737, 1.656, 5.946], [11.521, 10.884, 4.866], [7.823, 0.891, 1.645], [10.737, 7.341, 9.43], [11.326, 1.997, 1.098], [3.738, 9.389, 11.071], [2.127, 0.798, 5.753], [5.265, 5.422, 7.224], [5.45, 11.6, 6.67], [4.728, 0.018, 0.983], [6.454, 9.455, 2.362], [11.534, 11.059, 1.784], [8.718, 8.716, 8.201], [2.443, 3.436, 11.136], [1.383, 2.659, 8.48], [6.584, 0.368, 9.16], [0.124, 6.525, 4.757], [9.449, 4.279, 5.883], [4.756, 2.81, 1.554], [3.655, 0.465, 8.593], [1.843, 8.964, 5.293], [3.831, 6.583, 9.964], [1.069, 11.252, 7.972], [11.154, 3.754, 3.625], [4.858, 2.61, 6.933], [2.413, 11.382, 3.09]], "Ti": [[3.084, 3.481, 1.26], [3.508, 8.331, 9.606], [7.7, 11.05, 2.617], [9.64, 10.207, 5.489]]}}, "run_times": ["melt and quench on the learned potential PET-MAD-S 1.6 (with VASP's single points, to correct its pressure), 6 runs (99 to 102 atoms): 6,153 to 12,110 s each on 4 vCPUs (AMD EPYC).", "r²SCAN+rVV10 relaxation in VASP, 6 runs (99 to 102 atoms): 1,040 to 12,000 s each on 16 vCPUs (AMD EPYC, Intel Xeon).", "r²SCAN response to a field in VASP, 2 runs (99 to 102 atoms): 4,241 to 6,621 s each on 16 vCPUs (AMD EPYC).", "a step, with no result, 2 runs: 3,727 to 5,957 s each on 16 vCPUs (AMD EPYC, Intel Xeon).", "r²SCAN+rVV10 elastic constants in VASP, 5 runs (99 to 102 atoms): 1,449 to 3,198 s each on 16 vCPUs (AMD EPYC, Intel Xeon).", "HSE06 levels in VASP, 3 runs (99 to 102 atoms): 251 to 391 s each on 16 vCPUs (AMD EPYC, Intel Xeon).", "r²SCAN optical spectrum in VASP, 3 runs (99 to 102 atoms): 1,018 to 1,877 s each on 16 vCPUs (AMD EPYC).", "r²SCAN response to a field in VASP, with no result: 3,848 s on 16 vCPUs (Intel Xeon)."]}